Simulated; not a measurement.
{"formula": "HfZr3Se8", "space_group": "R-3m", "property": "relaxed structure and formation energy", "method": {"name": "r²SCAN+rVV10", "program": "dft", "known_error": "On layered crystals in our tests, it missed measured formation enthalpies by 0.08 eV per atom and volumes by 1.9% on average. Its competing phases and elements may have used any of our builds. Put on one zero, their energies agreed within 0.13 meV per atom in nine of ten, but about one magnetic run in fifty ended in another state."}, "notes": ["A learned potential took the relaxation's first steps, and DFT finished it. No distortion of lower symmetry was looked for, except any that an order of spins or orbitals brings, so the crystal may be unstable against one.", "The values with spin–orbit coupling rest on a further run, with no atom moved. All the others leave it out.", "The hull is built from a list of measured and predicted phases of these elements, in the same method. Most of those were relaxed by a learned potential and then loosely by DFT, which in a few left the potential's cell as it was.", "In our tests the cohesive energies of 22 transition metals missed by 0.4 eV per atom on average, and a compound carries its elements' errors in proportion.", "A label such as Se1 counts that element's sites, in the structure's order.", "The formation energy is relative to hcp Hf, ω-Zr (lower in r²SCAN+rVV10 than its usual form) and trigonal Se.", "Our list of phases has no other structure of this formula, so none was compared.", "With spin–orbit coupling a gap in r²SCAN+rVV10 is usually too narrow, so it needn't be nearer the real one than the gap without."], "caution": "Some of these results are doubtful; see the notes after them.", "structure": {"cell": {"a": 7.564, "c": 19.052}, "sites": [["Hf", "3a", 0, 0, 0], ["Zr", "9e", 0.5, 0, 0], ["Se", "6c", 0, 0, 0.251], ["Se", "18h", 0.1653, 0.8347, 0.082]], "relaxed_in": "r²SCAN+rVV10", "before_relaxation": {"source": "a calculated one from the Alexandria database", "space_group": "C2/m", "cell": {"a": 13.146, "b": 7.596, "c": 8.249, "beta": 122.61}, "sites": [["Hf", "2a", 0, 0, 0], ["Zr", "2b", 0, 0.5, 0], ["Zr", "4e", 0.25, 0.25, 0], ["Se", "4i", 0.2423, 0, 0.228], ["Se", "4i", 0.2558, 0, 0.7707], ["Se", "8j", 0.0054, 0.2476, 0.772]]}}, "values": {"formation_energy_eV_per_atom": -1.553, "energy_above_hull_meV_per_atom": 10, "cohesive_energy_eV_per_atom": 5.41, "band_gap_eV": 0.55, "gap_is_direct": true, "least_direct_gap_eV": 0.55, "density_g_per_cm3": 5.72, "volume_Å3_per_atom": 26.22, "magnetic_order": "none", "formation_energy_with_spin_orbit_eV_per_atom": -1.553, "band_gap_with_spin_orbit_eV": 0.39, "least_direct_gap_with_spin_orbit_eV": 0.39, "dimensions_of_bonding": 2, "is_polar": false, "nearest_neighbours_Å": {"Hf–Se": 2.67, "Zr–Se": 2.69}, "neighbours": {"Hf": "6 Se at 2.67 Å [HfSe₆ octahedron]", "Zr": "6 Se at 2.69 Å [ZrSe₆ octahedron]", "Se1": "3 Zr at 2.69 Å", "Se2": "1 Hf at 2.67 Å and 2 Zr at 2.69 Å"}, "shortest_distances_of_other_pairs_Å": {"Hf–Zr": 3.78, "Zr–Zr": 3.78}, "lowest_mixture_of_other_formulas": [{"formula": "ZrSe2", "space_group": "P-3m1", "share_of_atoms": 0.75, "formation_energy_eV_per_atom": -1.57, "structure_is_from": "the Materials Project"}, {"formula": "HfSe2", "space_group": "P-3m1", "share_of_atoms": 0.25, "formation_energy_eV_per_atom": -1.545, "structure_is_from": "the Materials Project"}], "energy_above_that_mixture_meV_per_atom": 10}, "notes_on_the_results": {"notes": ["With a gap as narrow as this crystal's, r²SCAN+rVV10 can put the wrong valley lowest, as it does in Ge.", "The crystal's relaxation began in space group C2/m with 12 atoms in the primitive cell, and ended within 0.03 Å of the higher symmetry of space group R-3m.", "Through its 6 Se, Hf shares edges with 6 Zr. Through its 6 Se, Zr shares edges with 2 Hf and 4 Zr.", "The strongest bonds, judged by their lengths, form layers, and the shortest contact between those is Se–Se at 3.88 Å.", "The relaxed crystal is itself among the listed phases, one from Alexandria.", "No moments survive from a start with parallel spins.", "The band gap is direct, at Γ.", "At its size, the gap in r²SCAN+rVV10 is typically 20 to 40% too narrow, by our tests, and can be under half the real one."]}, "run_times": {"relaxation_and_ground_state": ["The learned potential PET-MAD, first guess at the structure, which DFT may not use (12 atoms): 10 s on 4 vCPUs (Intel Xeon).", "r²SCAN+rVV10 single point, 2 runs (12 atoms): 16 s (48 k-points) and 18 s (3×3×3 k-mesh, spin-polarised) on 4 vCPUs (AMD EPYC).", "r²SCAN+rVV10 single point (12 atoms, 128 k-points): 10 s on 16 vCPUs (AMD EPYC).", "r²SCAN+rVV10 relaxation, 2 runs (12 atoms): 12 s (5×5×5 k-mesh, 2 steps) and 18 s (72 k-points, 7 steps) on 16 vCPUs (AMD EPYC).", "r²SCAN+rVV10 single point with band energies (12 atoms, 4×4×4 k-mesh, bands at 134 k-points): 17 s on 16 vCPUs (AMD EPYC).", "r²SCAN+rVV10 single point with band energies (12 atoms, 4×4×4 k-mesh, bands at 5 k-points): 18 s on 4 vCPUs (AMD EPYC).", "r²SCAN+rVV10+SOC single point with band energies, 2 runs (12 atoms, 48 k-points): 17 s (with a search for the band edges over many further k-points) and 20 s (bands at 12 k-points) on 16 vCPUs (AMD EPYC).", "Together these used 29 vCPU-minutes."]}}